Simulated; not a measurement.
{"formula": "PbBiF5", "space_group": "P1", "property": "orbital make-up of the electronic states", "method": {"name": "r²SCAN, with Löwdin's projections of the states", "program": "our DFT code", "known_error": "In our tests on 61 crystals, our DFT code and VASP agreed within 0.05 eV on a centre and 1 point on a share nine times in ten, but another choice of orbitals often changes a share by 10 to 60% of itself, and typically moves a centre by 0.1 eV, or by 0.3 for an early metal's d and 0.7 for a metal's p."}, "notes": ["Our DFT code projects the states on free atoms' orbitals, made orthogonal by Löwdin's method, and our own script averages over energy, so counts and shares are approximate.", "A shell's centre is the mean energy of the middle 80% of its filled states, over all its element's atoms, and its marks are the means around their 10% and 90% points. Its count includes its share of the bonds, so a formally empty shell has one too.", "What a shell has below the lowest energy that is counted, as in the 2s bands of N, O and F, is left out, so its count can be short.", "Energies are from the valence-band top, and states are counted down to −12 eV, or −17 for Pb 6s and Bi 6s. A shell may have gaps between its marks, so its centre is a mean and needn't be a level. Weight in a distant band can pull a mark far out, and the centre too.", "The shares of the highest filled and the lowest empty state are means over any states that are degenerate with them. Those within 0.3 eV can differ, since a flatter band nearby can outweigh that state.", "The rest of the states lies in shells that aren't named, such as most elements' outer s, or in no orbital, as between the atoms.", "These states are calculated without spin–orbit coupling, which would split Bi 6p and Pb 6p.", "The remaining notes are on the crystal's structure and ground state.", "Without spin–orbit coupling, the gap in r²SCAN of a compound of Pb, Bi or Po can be far wider than the real one, as it is in PbTe and Bi₂Te₃.", "With spin–orbit coupling a gap in r²SCAN is usually too narrow, so it needn't be nearer the real one than the gap without."], "structure": {"cell": {"a": 4.085, "b": 4.306, "c": 7.076, "alpha": 91.45, "beta": 105.4, "gamma": 118.37}, "sites": [["Pb", "1a", 0, 0, 0], ["Bi", "1a", 0.89, 0.365, 0.5252], ["F", "1a", 0.262, 0.0734, 0.3624], ["F", "1a", 0.2951, 0.603, 0.9115], ["F", "1a", 0.5525, 0.2058, 0.737], ["F", "1a", 0.6951, 0.7739, 0.5406], ["F", "1a", 0.7882, 0.3339, 0.1829]], "relaxed_in": "r²SCAN", "starting_structure": "a calculated one from the Materials Project"}, "values": {"filled_shells": {"Pb 6s": {"electrons_per_atom": 1.9, "centre_eV": -4.15, "lower_mark_eV": -6.2, "upper_mark_eV": -0.1}, "Pb 6p": {"electrons_per_atom": 0.7, "centre_eV": -3.12, "lower_mark_eV": -4.2, "upper_mark_eV": -1.6}, "Bi 6s": {"electrons_per_atom": 1.8, "centre_eV": -7.48, "lower_mark_eV": -9.4, "upper_mark_eV": -0.9}, "Bi 6p": {"electrons_per_atom": 1.0, "centre_eV": -3.99, "lower_mark_eV": -5.0, "upper_mark_eV": -1.9}, "F 2p": {"electrons_per_atom": 5.6, "centre_eV": -2.61, "lower_mark_eV": -4.6, "upper_mark_eV": -1.1}}, "shares_within_0.3_eV_of_the_valence_band_top_percent": {"F 2p": 65, "Pb 6s": 32, "Pb 6p": 1, "Bi 6s": 1, "the rest": 1}, "shares_within_0.3_eV_of_the_conduction_band_bottom_percent": {"Bi 6p": 63, "F 2p": 13, "Pb 6p": 12, "Bi 6s": 1, "the rest": 11}, "shares_of_the_highest_filled_state_percent": {"F 2p": 65, "Pb 6s": 34, "the rest": 1}, "shares_of_the_lowest_empty_state_percent": {"Bi 6p": 62, "F 2p": 14, "Pb 6p": 12, "the rest": 12}}, "ground_state": {"method": "r²SCAN", "program": "our DFT code", "energy_above_hull_meV_per_atom": 53, "magnetic_order": "none"}, "run_times": {"this_property": ["Our DFT code, r²SCAN single point with density of states (7 atoms, 196 k-points, 2,160-point k-mesh for the density of states): 71 s on 16 vCPUs (Intel Xeon)."]}}